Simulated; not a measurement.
{"material": "amorphous SiO₂/largely crystalline HfO₂ with an oxide layer of Ga, at 3.6×10¹⁴ cations/cm²", "family": "thinner and thicker dipole layers between amorphous silica and largely crystalline hafnia", "design": {"dopant": "Ga", "codopant": null, "share": 50, "cations": 4}, "added_cations_1e14_per_cm2": {"Ga": 3.63}, "method": "Learned potentials made this structure. NEP89 quenched the two films, and PET-MAD relaxed them, and then, with every mass set to 25 u, melted the middle of the stack at 5000 K, held it at 3200 K for 4.5 ps, cooled it to 1400 K in 9 ps and then to 100 K, and relaxed it. r²SCAN at 500 eV (PAW, Γ point, dipole correction) then relaxed it for up to 12 steps, towards 0.12 eV/Å. Atoms tagged 0 stayed where the potentials put them, and those tagged 2 moved as one body. The undoped stacks' and crystalline oxides' values were calculated beforehand in the DFT code, with the same PAW files. A threshold shift is the vacuum step of a blank, which is the same stack with a layer of HfO₂, less this stack's. The blank's layer has as many cations as this one. What HSE06 adds to the blank is taken from a blank with eight. No cell was tested for whether bonds still join the silica to the hafnia.", "check_against_measurements": "At this dose the method failed its check. With La, Al and Y, mean shifts from the blank were 0.165 V off, where predicting no shift gives 0.166, though the three came out in the measured order. From the stack with no layer, which wasn't the check's zero, they were 0.05 V off. The measured values were interpolated or scaled from other doses, and the other elements and quantities are unchecked at this one. No measured shift was compared for Ga.", "limits": "There is no silicon channel, gate metal or fixed charge, and the layer was put at the interface by hand. The potentials have no explicit long-range electrostatics. PET-MAD's energies favour large dipoles more than r²SCAN's do, so it probably exaggerates differences between layers. The slab's free faces can set its gap. The melt's height is fixed by an assumed volume for each oxide, which the added thickness mostly repeats.", "note": "This is one small glass. Its step scatters from glass to glass by 0.6 to 1.2 V, depending on the layer, so only the mean of many is a prediction. A state's shares are as the DFT code divides it among the atoms, and another division would give other shares.", "zero_of_the_shifts": "The blank only adds HfO₂ to HfO₂, which should shift nothing, yet its vacuum step lies 0.21 ± 0.05 V from that of the stack with no layer, for an unknown cause. So the zero of these shifts is unsure by about that much, and those from the blank were mostly more negative than the measured ones.", "threshold_shift_of_all_cells_V": {"mean": 0.1, "standard_error": 0.074, "cells": 126, "mean_from_the_stack_with_no_layer": 0.311}, "r2SCAN": {"vacuum_step_hafnia_less_silica_eV": -1.038, "slab_gap_eV": 4.203, "highest_filled_state_shares": {"O": 0.96, "Si": 0.0, "Hf": 0.04, "Ga": 0.0}, "lowest_empty_state_shares": {"O": 0.53, "Si": 0.06, "Hf": 0.22, "Ga": 0.19}, "threshold_shift_V": -0.882, "largest_force_left_eV_per_angstrom": 0.173, "dopants": {"Ga": {"effective_coordination_number": 4.21, "oxygen_bond_angstrom": 1.91, "share_of_its_oxygens_on_Si": 0.59, "share_of_its_oxygens_on_Hf": 0.53}}, "Si_O_Si_bridges": 38, "oxygens_on_one_Si": 19, "O_O_bonds": 0}, "structure_from_the_learned_potentials": {"cell_angstrom": [10.5, 10.5, 28.0], "elements": "O O O O O O O O Si O Si O O O Si O Si O O Si O Si O O Si Si Si O O O Si O O O Si O Si O O O Si O O O O O O O O Si Si Si Si O Si O O O O Si O O Si O Si O Si O O O Si Si Hf O O Hf Hf O O O O Hf O O O O O Hf O Hf O O O O Hf O O Hf O Hf O Hf O O O O O O Hf O O O O Hf Hf Hf O Hf O O Hf O O O Hf O Hf O O O Hf Hf O O Hf O Hf O O O Hf O Hf O Ga O O O Ga O O Ga O Ga", "tags": "0010101011011011001010000001111001010101011010001010001011110011101010112121222212122121111211212112121222112222121121221121221221221121111212111111111111", "positions_angstrom": [[5.346, 7.885, 5.774], [6.791, 5.822, 6.175], [8.583, 9.562, 10.12], [0.037, 2.566, 6.99], [6.534, 5.52, 12.724], [3.437, 4.273, 8.409], [9.14, 5.374, 12.648], [1.665, 0.792, 6.022], [7.019, 9.361, 13.992], [7.88, 1.549, 10.667], [1.586, 2.216, 6.784], [7.537, 5.138, 10.399], [1.952, 0.04, 10.185], [2.336, 8.826, 7.52], [8.492, 0.596, 9.554], [1.409, 2.834, 10.197], [7.77, 0.373, 6.623], [4.191, 5.452, 6.15], [3.282, 0.172, 15.235], [1.474, 7.513, 7.997], [5.666, 2.094, 12.368], [8.383, 5.905, 6.444], [7.542, 0.557, 8.218], [5.347, 9.317, 7.97], [9.937, 8.491, 6.234], [5.214, 8.133, 9.085], [2.143, 9.734, 6.159], [0.717, 1.741, 14.35], [7.163, 9.723, 12.323], [3.872, 8.504, 9.938], [0.758, 1.098, 10.391], [5.153, 6.782, 8.17], [8.458, 3.424, 8.309], [3.021, 2.199, 12.786], [2.932, 2.97, 9.224], [4.13, 0.104, 11.548], [5.375, 6.476, 6.572], [8.224, 7.42, 11.692], [8.534, 5.994, 8.069], [2.326, 8.533, 11.958], [9.028, 3.075, 6.811], [8.651, 1.922, 13.519], [10.007, 4.691, 9.941], [8.937, 9.77, 6.324], [0.835, 9.496, 16.155], [9.098, 7.178, 5.697], [3.725, 9.862, 5.718], [1.899, 6.135, 7.217], [10.085, 0.984, 9.282], [8.52, 4.809, 9.18], [7.587, 8.733, 11.049], [2.922, 4.879, 6.978], [5.168, 9.394, 6.342], [10.449, 7.977, 7.688], [2.514, 9.442, 15.964], [0.84, 8.941, 5.455], [6.379, 8.156, 10.163], [0.03, 3.371, 12.298], [0.12, 0.927, 11.855], [0.571, 4.146, 11.025], [6.382, 10.398, 5.909], [2.355, 1.893, 8.17], [3.073, 9.561, 10.922], [3.986, 2.476, 10.311], [10.27, 1.973, 13.099], [8.192, 1.866, 6.114], [4.205, 1.744, 11.824], [2.261, 3.598, 6.186], [1.524, 7.201, 9.537], [8.988, 4.465, 5.96], [9.617, 5.672, 14.16], [7.805, 5.845, 11.852], [3.895, 2.413, 22.12], [2.901, 9.596, 17.552], [2.606, 4.166, 22.49], [5.119, 0.84, 15.954], [1.23, 4.165, 21.02], [0.108, 9.416, 20.724], [7.888, 5.909, 20.529], [7.882, 9.41, 20.529], [4.336, 5.509, 15.934], [3.892, 9.413, 22.121], [8.558, 9.335, 14.534], [5.361, 5.914, 20.722], [5.046, 7.664, 22.541], [6.569, 3.761, 18.594], [2.634, 9.414, 20.537], [5.66, 6.106, 14.386], [2.786, 7.999, 15.37], [2.586, 6.039, 14.903], [6.875, 2.114, 16.491], [7.852, 7.662, 22.482], [6.715, 0.661, 18.958], [1.189, 7.744, 18.901], [1.229, 7.666, 21.022], [3.905, 6.158, 13.46], [2.601, 0.664, 22.492], [2.448, 5.952, 18.43], [1.348, 5.811, 16.757], [3.898, 5.913, 22.118], [6.42, 8.005, 18.956], [6.481, 4.165, 21.015], [3.966, 7.178, 18.327], [10.292, 7.666, 22.545], [5.048, 4.164, 22.542], [2.604, 7.666, 22.493], [4.455, 1.765, 17.743], [1.259, 4.071, 18.756], [9.14, 9.413, 22.113], [2.638, 5.917, 20.536], [0.11, 2.416, 20.724], [5.356, 9.416, 20.725], [3.7, 4.265, 18.192], [9.142, 2.415, 22.114], [4.533, 8.95, 18.599], [0.501, 9.595, 18.235], [5.044, 0.665, 22.544], [2.709, 2.386, 18.44], [7.851, 0.666, 22.478], [10.291, 0.665, 22.542], [9.77, 8.163, 15.47], [9.677, 4.248, 14.961], [7.854, 4.167, 22.491], [9.253, 0.266, 18.361], [6.474, 0.666, 21.012], [7.884, 2.423, 20.53], [7.639, 9.448, 18.299], [0.113, 5.917, 20.729], [10.295, 4.163, 22.544], [1.409, 0.741, 18.949], [1.227, 0.665, 21.02], [9.142, 5.913, 22.116], [5.776, 9.67, 17.124], [1.882, 4.136, 14.886], [6.476, 7.665, 21.012], [9.226, 3.158, 17.146], [0.617, 3.894, 16.573], [4.35, 2.642, 15.352], [8.59, 6.609, 14.997], [2.636, 2.412, 20.538], [5.212, 3.798, 16.898], [5.358, 2.416, 20.724], [7.871, 2.264, 18.402], [9.204, 8.422, 17.346], [2.531, 2.362, 14.574], [6.31, 0.222, 14.448], [1.783, 2.328, 16.697], [6.674, 4.56, 15.518], [8.078, 3.367, 15.592], [6.205, 8.023, 14.295], [1.673, 5.222, 11.484], [7.287, 1.371, 12.373], [0.458, 6.636, 14.282], [2.0, 6.947, 11.214]]}, "structure_after_r2SCAN": {"cell_angstrom": [10.5, 10.5, 28.0], "elements": "O O O O O O O O Si O Si O O O Si O Si O O Si O Si O O Si Si Si O O O Si O O O Si O Si O O O Si O O O O O O O O Si Si Si Si O Si O O O O Si O O Si O Si O Si O O O Si Si Hf O O Hf Hf O O O O Hf O O O O O Hf O Hf O O O O Hf O O Hf O Hf O Hf O O O O O O Hf O O O O Hf Hf Hf O Hf O O Hf O O O Hf O Hf O O O Hf Hf O O Hf O Hf O O O Hf O Hf O Ga O O O Ga O O Ga O Ga", "tags": "0010101011011011001010000001111001010101011010001010001011110011101010112121222212122121111211212112121222112222121121221121221221221121111212111111111111", "positions_angstrom": [[5.346, 7.885, 5.774], [6.791, 5.822, 6.175], [8.641, 9.551, 10.061], [0.037, 2.566, 6.99], [6.131, 5.865, 12.282], [3.437, 4.273, 8.409], [8.653, 5.149, 12.6], [1.665, 0.792, 6.022], [6.821, 9.345, 13.811], [7.761, 1.457, 10.725], [1.586, 2.216, 6.784], [7.389, 5.056, 10.258], [1.917, 0.107, 10.217], [2.336, 8.826, 7.52], [8.457, 0.604, 9.574], [1.373, 2.855, 10.181], [7.77, 0.373, 6.623], [4.191, 5.452, 6.15], [3.084, 0.141, 14.918], [1.474, 7.513, 7.997], [5.513, 2.27, 12.361], [8.383, 5.905, 6.444], [7.542, 0.557, 8.218], [5.347, 9.317, 7.97], [9.937, 8.491, 6.234], [5.214, 8.133, 9.085], [2.143, 9.734, 6.159], [0.434, 1.805, 14.305], [7.113, 9.594, 12.183], [3.928, 8.548, 9.99], [0.706, 1.145, 10.409], [5.153, 6.782, 8.17], [8.458, 3.424, 8.309], [2.804, 2.156, 12.648], [2.932, 2.97, 9.224], [4.137, 0.149, 11.53], [5.375, 6.476, 6.572], [8.32, 7.328, 11.518], [8.534, 5.994, 8.069], [2.291, 8.593, 11.919], [9.028, 3.075, 6.811], [8.425, 2.072, 13.477], [9.973, 4.753, 9.94], [8.937, 9.77, 6.324], [0.63, 9.496, 15.835], [9.098, 7.178, 5.697], [3.725, 9.862, 5.718], [1.899, 6.135, 7.217], [10.027, 1.062, 9.303], [8.52, 4.809, 9.18], [7.656, 8.664, 10.935], [2.922, 4.879, 6.978], [5.168, 9.394, 6.342], [10.449, 7.977, 7.688], [2.3, 9.409, 15.636], [0.84, 8.941, 5.455], [6.455, 8.078, 10.059], [-0.112, 3.431, 12.22], [-0.028, 0.975, 11.839], [0.552, 4.178, 10.986], [6.382, 10.398, 5.909], [2.355, 1.893, 8.17], [3.052, 9.607, 10.928], [3.978, 2.481, 10.286], [10.06, 2.058, 13.017], [8.192, 1.866, 6.114], [4.098, 1.782, 11.797], [2.261, 3.598, 6.186], [1.687, 7.195, 9.546], [8.988, 4.465, 5.96], [9.306, 5.678, 13.97], [7.575, 5.864, 11.647], [3.694, 2.368, 21.767], [2.708, 9.547, 17.216], [2.405, 4.122, 22.137], [4.914, 0.811, 15.69], [1.028, 4.12, 20.667], [-0.094, 9.371, 20.371], [7.686, 5.864, 20.177], [7.68, 9.365, 20.176], [4.055, 5.494, 15.478], [3.691, 9.368, 21.768], [8.294, 9.378, 14.497], [5.159, 5.869, 20.369], [4.845, 7.618, 22.188], [6.369, 3.745, 18.234], [2.432, 9.369, 20.185], [5.354, 6.174, 14.034], [2.537, 7.953, 15.058], [2.255, 6.004, 14.53], [6.619, 2.114, 16.138], [7.65, 7.617, 22.129], [6.523, 0.604, 18.602], [1.013, 7.69, 18.557], [1.028, 7.621, 20.669], [3.54, 6.316, 12.981], [2.4, 0.619, 22.139], [2.226, 5.929, 18.077], [1.111, 5.776, 16.414], [3.696, 5.868, 21.765], [6.215, 7.962, 18.599], [6.28, 4.12, 20.662], [3.764, 7.133, 17.947], [10.091, 7.621, 22.192], [4.847, 4.119, 22.19], [2.402, 7.622, 22.14], [4.267, 1.625, 17.472], [1.06, 4.032, 18.417], [8.939, 9.368, 21.76], [2.436, 5.872, 20.184], [-0.091, 2.371, 20.371], [5.155, 9.371, 20.372], [3.503, 4.231, 17.783], [8.941, 2.37, 21.761], [4.342, 8.896, 18.249], [0.319, 9.567, 17.926], [4.842, 0.62, 22.192], [2.568, 2.355, 18.121], [7.649, 0.621, 22.125], [10.089, 0.62, 22.189], [9.569, 8.142, 15.243], [9.455, 4.314, 14.815], [7.652, 4.122, 22.138], [9.056, 0.223, 18.027], [6.272, 0.62, 20.66], [7.683, 2.378, 20.177], [7.459, 9.393, 17.963], [-0.088, 5.872, 20.376], [10.094, 4.118, 22.191], [1.225, 0.712, 18.608], [1.026, 0.62, 20.667], [8.941, 5.868, 21.763], [5.589, 9.627, 16.763], [1.665, 4.108, 14.595], [6.275, 7.62, 20.659], [9.022, 3.0, 16.793], [0.398, 3.811, 16.292], [4.142, 2.625, 15.113], [8.309, 6.674, 14.762], [2.434, 2.366, 20.185], [5.049, 3.835, 16.507], [5.156, 2.371, 20.372], [7.648, 2.225, 18.053], [9.07, 8.333, 17.127], [2.308, 2.308, 14.432], [6.156, 0.298, 14.079], [1.659, 2.288, 16.392], [6.451, 4.544, 15.054], [7.872, 3.254, 15.155], [5.916, 8.079, 14.154], [1.635, 5.229, 11.456], [7.031, 1.334, 12.394], [0.163, 6.623, 13.973], [2.318, 6.902, 11.264]]}, "run_times": ["melt and quench of 2 cells with the learned potential PET-MAD, 64 runs (154 atoms): 1,950 to 4,652 s each on 4 vCPUs (AMD EPYC, Intel Xeon).", "r²SCAN relaxation, 128 runs (154 atoms): 86 to 663 s each on 16 vCPUs (AMD EPYC, Intel Xeon).", "HSE06 single point, 4 runs (154 atoms): 330 to 685 s each on 16 vCPUs (AMD EPYC, Intel Xeon)."]}